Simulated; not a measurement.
{"series": "Core levels after a step on bare Mo(110): BL₃ dissociates at its bond to L", "what_changes": "the ligand L", "about": "These values are gathered from the members' own records, and the series may have further members that aren't given here. A pair of members is compared in the methods that have both. The methods disagree on it if two put it in opposite orders, each by more than any stated margin, and it's otherwise too close to tell if one is within that margin. Signs are counted likewise. A percentage is null where the mean size is within the margin. Agreement between methods doesn't show that they're right.", "quantities": [{"quantity": "B 1s binding energy from the Fermi level, in eV", "methods_and_checks": ["Plane-wave PAW DFT in VASP 6.6.1, as the difference of total energies with and without a core hole, corrected on a surface for the hole's periodic images. Each functional takes the same structure, which r²SCAN+rVV10 in our DFT code relaxed, mostly from a learned potential's proposal. Each element's binding energies are tied to one measured line, so the functionals' agreement on their size shows little, and it's their changes between members that test them. The runs have a frozen core, and on our test molecules r²SCAN's 2p shifts of Al, Si, P and S were on average 6 to 7% larger than all-electron PySCF's, by up to 0.6 eV, and some metals' were off by as large a share or more. A small shift whose initial- and final-state parts nearly cancel can be off by a larger one. A member with unlike atoms of an element gives the sort that its note names. Unless the quantity names an element, that atom can be of another element from one member to the next, as the one that binds comes first. Outside metals each face has its own zero, its vacuum level, so a change of binding energy between faces includes that of their potentials, and spectra wouldn't show it as it stands. Members can differ in their site and coverage, and their own records have the known errors."], "members": [{"member": "Cl", "note": "1s of B in BCl2, bonded to 2 Cl, and to 3 Mo of the surface; its sort is unchecked against measurements", "r²SCAN": 189.66, "RPBE": 190.04, "PBEsol": 190.04}, {"member": "H (monomer)", "note": "1s of B in BH2, bonded to 2 H, and to 4 Mo of the surface; its sort is unchecked against measurements", "r²SCAN": 188.09, "RPBE": 188.52, "PBEsol": 188.49}], "agreement": {"margin": 0.1, "all methods": {"on_each_member's_sign": {"agree": 2, "disagree": 0}, "on_each_pair's_order": {"agree": 1, "disagree": 0}}, "RPBE against r²SCAN": {"on_each_member's_sign": {"agree": 2, "disagree": 0}, "on_each_pair's_order": {"agree": 1, "disagree": 0}, "mean_difference": 0.405, "mean_absolute_difference_as_percent_of_the_mean_size": 0.2, "mean_absolute_difference_in_changes_between_members_as_percent_of_their_mean_size": 3.2}, "PBEsol against r²SCAN": {"on_each_member's_sign": {"agree": 2, "disagree": 0}, "on_each_pair's_order": {"agree": 1, "disagree": 0}, "mean_difference": 0.39, "mean_absolute_difference_as_percent_of_the_mean_size": 0.2, "mean_absolute_difference_in_changes_between_members_as_percent_of_their_mean_size": 1.3}}}, {"quantity": "shift from the substrate's own line, of a surface atom that the species has changed, in eV", "methods_and_checks": ["Plane-wave PAW DFT in VASP 6.6.1, as the difference of total energies with and without a core hole, corrected on a surface for the hole's periodic images. Each functional takes the same structure, which r²SCAN+rVV10 in our DFT code relaxed, mostly from a learned potential's proposal. Each element's binding energies are tied to one measured line, so the functionals' agreement on their size shows little, and it's their changes between members that test them. The runs have a frozen core, and on our test molecules r²SCAN's 2p shifts of Al, Si, P and S were on average 6 to 7% larger than all-electron PySCF's, by up to 0.6 eV, and some metals' were off by as large a share or more. A small shift whose initial- and final-state parts nearly cancel can be off by a larger one. A member with unlike atoms of an element gives the sort that its note names. Unless the quantity names an element, that atom can be of another element from one member to the next, as the one that binds comes first. Outside metals each face has its own zero, its vacuum level, so a change of binding energy between faces includes that of their potentials, and spectra wouldn't show it as it stands. Members can differ in their site and coverage, and their own records have the known errors."], "members": [{"member": "Cl", "note": "3d5/2 of surface Mo bonded to 10 Mo, and to B of the species; its sort is unchecked against measurements", "r²SCAN": -0.36, "RPBE": -0.37, "PBEsol": -0.38}, {"member": "H (monomer)", "note": "3d5/2 of surface Mo bonded to H and 10 Mo, and to B of the species; its sort is unchecked against measurements", "r²SCAN": -0.06, "RPBE": -0.07, "PBEsol": -0.08}], "agreement": {"margin": 0.1, "all methods": {"on_each_member's_sign": {"agree": 1, "disagree": 0, "too_close_to_tell": 1}, "on_each_pair's_order": {"agree": 1, "disagree": 0}}, "RPBE against r²SCAN": {"on_each_member's_sign": {"agree": 1, "disagree": 0, "too_close_to_tell": 1}, "on_each_pair's_order": {"agree": 1, "disagree": 0}, "mean_difference": -0.01, "mean_absolute_difference_as_percent_of_the_mean_size": 4.8, "mean_absolute_difference_in_changes_between_members_as_percent_of_their_mean_size": 0.0}, "PBEsol against r²SCAN": {"on_each_member's_sign": {"agree": 1, "disagree": 0, "too_close_to_tell": 1}, "on_each_pair's_order": {"agree": 1, "disagree": 0}, "mean_difference": -0.02, "mean_absolute_difference_as_percent_of_the_mean_size": 9.5, "mean_absolute_difference_in_changes_between_members_as_percent_of_their_mean_size": 0.0}}}]}